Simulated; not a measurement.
{"formula": "CaPd4Al8", "space_group": "I4/mmm", "property": "optical response and colour of a metal", "method": {"name": "r²SCAN", "program": "dft", "known_error": "In our tests on 21 metals, its reflectance near 633 nm missed the measured one by 4 percentage points in the median, but by 19 to 28 in copper, TiN and AuAl₂, and in an earlier test by 38 in VN."}, "notes": ["The spectrum is that of independent particles, without local fields or spin–orbit coupling. The free electrons' damping isn't calculated, but taken as 0.1 eV. The transitions between bands are smeared by 0.1 eV, and their lifetimes, which would smooth peaks and dips, are left out.", "A reflectance is a flat surface's at normal incidence, and the colour is that of its mirror reflection in daylight. They and ε are means over polarisations. The film is free-standing and has that mean ε, and the sunlight is AM1.5G. The sphere is far smaller than the wavelength, and a value for a range is a mean over photon energy. The dip is the lowest clear local minimum from 390 to 750 nm, and its place is only rough.", "The lowest plasmon is taken as the first energy at which ε₁ rises through zero with an ε₂ under 2, or under 5 if that zero is sharp. The strongest peak of energy loss can lie far higher. Over 8 eV ε₁ often grazes zero, so the plasmon can be many eV wide, and another zero could have counted. Its energy hasn't been tested against measurement."], "values": {"unscreened_plasma_energy_of_free_electrons_eV": 4.61, "least_unscreened_plasma_energy_over_polarisations_eV": 4.08, "polarisation_of_plasmon_and_onset": "across c", "lowest_plasmon_eV": 16.05, "interband_onset_eV": null, "reflectance_percent": {"450 nm": 52, "550 nm": 51, "633 nm": 54, "650 nm": 56}, "permittivity_at_633_nm": {"ε1": -2.8, "ε2": 14}, "dip_in_reflectance": {"wavelength_nm": 580, "reflectance_percent": 49}, "interband_ε2": {"0.5 eV": 63, "0.75 eV": 41, "1 eV": 35, "1.25 eV": 37, "1.5 eV": 28, "2 eV": 14, "3 eV": 17, "5 eV": 6.5}, "plasmonic_quality_−ε1/ε2_at_633_nm": 0.2, "colour_CIELAB": {"L*": 77, "a*": 1, "b*": -1, "C*": 1}, "sunlight_absorbed_by_an_opaque_piece_percent": 39, "daylight_through_a_10_nm_film_percent": 27, "width_of_hyperbolic_range_eV": 0.0, "absorption_of_a_small_sphere_in_water_um2_per_um3": {"400 to 700 nm": 15, "700 to 1350 nm": 4.9}, "mean_interband_ε2_from_800_to_2500_nm": 39}, "structure": {"cell": {"a": 8.811, "c": 5.407}, "sites": [["Ca", "2a", 0, 0, 0], ["Pd", "8f", 0.25, 0.25, 0.25], ["Al", "8i", 0.3485, 0, 0], ["Al", "8j", 0.2762, 0.5, 0]], "relaxed_in": "r²SCAN", "starting_structure": "a calculated one from the Alexandria database"}, "ground_state": {"method": "r²SCAN", "program": "dft", "energy_above_hull_meV_per_atom": 33, "magnetic_order": "none"}, "notes_on_the_results": {"notes": ["The free electrons' plasma energy is 4.61 eV (4.8 across c and 4.1 along c). The plasmon is given for light polarised across c, where the crystal conducts best. With the transitions between bands, the lowest plasmon lies at 16.05 eV, where that polarisation's ε₁ rises through zero and ε₂, with the free electrons' part, is 0.70.", "For light polarised across c, the ε₂ of the transitions between bands is already over 1 at 0.3 eV, the lowest energy that is looked at, so no onset is given. A clear window, in which it stays under 1 just above the plasmon, is looked for only where the plasmon lies under 5 eV.", "At 633 nm, by axis, ε is −6.9 + 14i across c and 5.5 + 14i along c. Depending on the polarisation, it reflects 60% across c and 42% along c, a contrast of 18 points.", "The absorption of a small sphere of it in water has no strong, clear peak between 0.5 and 5 eV, but rises to 82 μm² per μm³ by 5 eV. The sphere's plasmon needs ε₁ near −3.5 and a small ε₂.", "From 1.72 eV to 2.98 eV, ε₁ is negative for one polarisation and positive for another. But to count as hyperbolic it has to be larger in size than ε₂ in both, and no such range is 0.05 eV wide. Within that stretch it comes nearest at 1.98 eV, where ε is −6.1 + 14i across c and 5.8 + 14i along c."]}, "run_times": {"this_property": ["r²SCAN single point with independent-particle optics (13 atoms, 320 k-points, 88 empty bands, k·p interpolation between the k-points): 30 min on 4 vCPUs (AMD EPYC)."]}}